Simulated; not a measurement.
{"formula": "RhIrCuSn", "space_group": "F-43m", "property": "relaxed structure and formation energy", "method": {"name": "r²SCAN", "program": "our DFT code", "known_error": "On alloys and other crystals with few anions or none in our tests, it missed measured formation enthalpies by 0.05 eV per atom and volumes by 1.5% on average. Its competing phases and elements may have used any of our builds. Put on one zero, their energies agreed within 0.13 meV per atom in nine of ten, but about one magnetic run in fifty ended in another state."}, "notes": ["A learned potential took the relaxation's first steps, and DFT finished it. No distortion of lower symmetry was looked for, except any that an order of spins or orbitals brings, so the crystal may be unstable against one.", "The values with spin–orbit coupling rest on a further run, with no atom moved. All the others leave it out. In our tests on six compounds, our DFT code and VASP differed by 0.01 eV per atom on average in the coupling's effect on the formation energy.", "The hull is built from a list of measured and predicted phases of these elements, in the same method. Most of those were relaxed by a learned potential and then loosely by DFT, which in a few left the potential's cell as it was.", "In our tests the cohesive energies of 22 transition metals missed by 0.4 eV per atom on average, and a compound carries its elements' errors in proportion.", "The states at the Fermi level are averaged over about 0.1 eV.", "The formation energy is relative to fcc Rh, fcc Ir, fcc Cu and grey Sn.", "Our list of phases has no other structure of this formula, so none was compared.", "r²SCAN puts grey tin, the reference for Sn, about 0.1 eV per atom too far below white tin, the metal (against the real difference in Mehl et al., arXiv:2010.07168). So a metal's formation energy can be about 0.1 eV too high for each Sn atom, as our fit to measured intermetallics also finds, with a wide scatter. That changes its energy above the hull only where elemental Sn is a competing phase."], "values": {"formation_energy_eV_per_atom": -0.205, "energy_above_hull_meV_per_atom": 42, "cohesive_energy_eV_per_atom": 5.14, "band_gap_eV": 0.0, "states_at_fermi_level_per_eV_per_atom": 0.35, "unenhanced_sommerfeld_coefficient_mJ_per_K2_per_mol_of_atoms": 0.83, "density_g_per_cm3": 13.47, "volume_Å3_per_atom": 14.72, "magnetic_order": "none", "formation_energy_with_spin_orbit_eV_per_atom": -0.193, "band_gap_with_spin_orbit_eV": 0.0, "states_at_fermi_level_with_spin_orbit_per_eV_per_atom": 0.37, "dimensions_of_bonding": 3, "is_polar": false, "nearest_neighbours_Å": {"Ir–Cu": 2.67, "Rh–Cu": 2.67, "Rh–Sn": 2.67}, "neighbours": {"Rh": "4 Cu at 2.67 Å, 4 Sn at 2.67 Å and 6 Ir at 3.09 Å", "Ir": "4 Cu at 2.67 Å, 4 Sn at 2.67 Å and 6 Rh at 3.09 Å", "Cu": "4 Ir at 2.67 Å, 4 Rh at 2.67 Å and 6 Sn at 3.09 Å", "Sn": "4 Rh at 2.67 Å, 4 Ir at 2.67 Å and 6 Cu at 3.09 Å"}, "lowest_mixture_of_other_formulas": [{"formula": "Rh2CuSn", "space_group": "Fm-3m", "share_of_atoms": 0.333, "formation_energy_eV_per_atom": -0.368, "structure_is_from": "the Materials Project"}, {"formula": "RhIrSn2", "space_group": "P2_1/c", "share_of_atoms": 0.333, "formation_energy_eV_per_atom": -0.374, "structure_is_from": "our own calculations"}, {"formula": "Cu", "share_of_atoms": 0.167}, {"formula": "Ir", "share_of_atoms": 0.167}], "energy_above_that_mixture_meV_per_atom": 42}, "structure": {"cell": {"a": 6.175}, "sites": [["Rh", "4a", 0, 0, 0], ["Ir", "4b", 0.5, 0.5, 0.5], ["Cu", "4c", 0.25, 0.25, 0.25], ["Sn", "4d", 0.75, 0.75, 0.75]], "relaxed_in": "r²SCAN", "before_relaxation": {"source": "a calculated one from the Alexandria database", "space_group": "F-43m", "cell": {"a": 6.243}, "sites": [["Rh", "4a", 0, 0, 0], ["Ir", "4b", 0.5, 0.5, 0.5], ["Cu", "4c", 0.25, 0.25, 0.25], ["Sn", "4d", 0.75, 0.75, 0.75]]}}, "notes_on_the_results": {"notes": ["No lower state came from starting with parallel or opposed spins."]}, "run_times": {"relaxation_and_ground_state": ["The learned potential PET-MAD, first guess at the structure, which DFT may not use (4 atoms): 11 s on 4 vCPUs (AMD EPYC).", "Our DFT code, r²SCAN single point, 7 runs: from 4 s (4 atoms, 8×8×8 k-mesh, light settings) to 16 s (8 atoms, 256 k-points, spin-polarised, light settings) on 4 vCPUs (AMD EPYC), summing to 62 s.", "Our DFT code, r²SCAN relaxation, 2 runs (4 atoms): 8 s (9×9×9 k-mesh, 5 steps) and 17 s (15×15×15 k-mesh, 2 steps) on 4 vCPUs (AMD EPYC).", "Our DFT code, r²SCAN single point with band energies (4 atoms, 9×9×9 k-mesh, bands at 132 k-points): 9 s on 4 vCPUs (AMD EPYC).", "Our DFT code, r²SCAN single point with density of states (4 atoms, 13×13×13 k-mesh): 10 s on 4 vCPUs (AMD EPYC).", "Our DFT code, r²SCAN+SOC single point with density of states (4 atoms, 13×13×13 k-mesh): 8 s on 16 vCPUs (AMD EPYC).", "Together these used 9.9 vCPU-minutes."]}}